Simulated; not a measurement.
{"subject": "Segregation of Pt to the coincidence interface of Ru(0001) with β-Si3N4(0001)", "series": ["Guests at the coincidence interface of Ru(0001) with β-Si3N4(0001), in which the guest changes", "Pt at the interfaces of Ru (hcp), in which the other material or the faces that meet changes"], "method": "Plane-wave PAW r²SCAN, at a cutoff of 570 eV, with no spin–orbit coupling, zero-point energy or entropy. The periodic cell has 318 sites and one guest for every 1.58 nm² of the interface, 13.5 Å from its images. Its size is fixed, and its second interface, whose atoms are held, is 12.5 Å away across the Ru. The learned potential PET-MAD proposed forms at the interface from 33 starts. r²SCAN relaxed 7 of those forms, mostly the likeliest to be lowest. The perfect crystal, in a cell of 96 sites, was searched likewise. The starts had the guest both on sites and in holes, and an atom that it replaces goes to the perfect crystal. A guest beside a vacancy wasn't tried, and a large one may lie lower there. Nor was it tried on the sites of the Si3N4 or inside that, where it may lie lower. Relaxations ran to 0.015 eV/Å, looser than the program's default, on 2 k-points with a Gaussian smearing of 0.25 eV. Each energy is a single point on 16 k-points, at a smearing of 0.15 eV, with a search for lower electronic states, extrapolated to no smearing. In those the program solves a few k-points and interpolates to the rest, which isn't its default, and the search's trials take a coarser mesh. The other cells' meshes are about as dense. The other methods are such single points on r²SCAN's lowest structures, scaled to their own volume of Ru: PBEsol (480 eV, lengths × 0.9954) and RPBE (480 eV, lengths × 1.0116). Neighbours are an element's atoms up to 1.25 times as far as its nearest. A segregation energy is a form's energy less that of the guest's lowest form in the perfect crystal, so a negative one means that the interface binds it. Whether the guest would dissolve or precipitate isn't tested.", "known_errors": "In our tests on 6 cases at interfaces, twice the area moved the lowest segregation energy by 0.04 eV on average (8% of the mean size, and at most 0.11 eV), and the change in the work of separation by 0.07 eV on average (8% of the mean size, and at most 0.18 eV). Harder searches on other potentials found a form over 0.05 eV lower, in the bulk or at the interface, in none of 20 random cases, and on the faces in 4 of 20. None of those tests had a compound wire or SiO2. ", "lab_check": "Too few measurements could be compared to pass or fail our segregation energies at interfaces. Against the only one, a loosely measured enthalpy at Al's interface with Al₂O₃, r²SCAN bound the guest too weakly, by 57% of the measured size.", "clean_interface": {"method": "r²SCAN", "surface_cells_of_wire_and_partner": [25, 3], "angle_between_their_shortest_lattice_vectors_deg": 30.0, "wire_strain_percent": 0, "partner_principal_strains_percent": [2.6, 2.6], "wire_thickness_A": 12.5, "partner_thickness_A": 12.0, "wire_atoms_in_a_full_layer": 25, "wire_atoms_added_at_the_interface": 0, "wires_outer_layers": [{"atoms": 25, "spacing_from_the_partners_first_layer_A": 2.01}], "pairs_across_the_interface": {"Ru-N": {"shortest_A": 2.09, "within_2.6_A": {"pairs_per_nm2": 11.4, "mean_A": 2.26}}, "Ru-Si": {"shortest_A": 2.3, "within_3.08_A": {"pairs_per_nm2": 17.1, "mean_A": 2.69}}}, "work_of_separation_J_m2": 2.63, "work_of_parting_one_layer_within_the_wire_J_m2": 5.14, "found_by": "learned potentials' searches over translations and the number of the wire's atoms, with the lowest forms relaxed in r²SCAN. The orientation and termination were chosen, and the interface was kept sharp."}, "in_the_perfect_crystal": [{"form": "in place of Ru", "r²SCAN": {"site_without_the_guest": {"neighbours": "12 Ru at a mean 2.67 Å", "Voronoi_volume_A3": 13.5}, "guest_to_neighbours_A": {"Ru": [2.67, 2.67, 2.67, 2.67, 2.67, 2.67, 2.72, 2.72, 2.72, 2.72, 2.72, 2.72]}, "guest_Voronoi_volume_A3": 13.9, "largest_move_of_the_host_A": 0.03, "guest_Bader_charge_e": -0.56}}], "at_the_interface": [{"form": "in place of Ru, 1.2 Å from the plane", "such_places_per_nm2": 1.89, "r²SCAN": {"site_without_the_guest": {"neighbours": "1 Si at a mean 2.30 Å, 9 Ru at a mean 2.63 Å and 5 N at a mean 3.41 Å", "Voronoi_volume_A3": 13.3}, "guest_to_neighbours_A": {"Si": [2.24], "Ru": [2.6, 2.61, 2.66, 2.66, 2.67, 2.67, 2.7, 2.72, 2.88], "N": [3.03, 3.2, 3.21, 3.53, 3.74]}, "guest_Voronoi_volume_A3": 13.9, "largest_move_of_the_host_A": 0.06, "guest_Bader_charge_e": -1.1, "segregation_energy_eV": -0.75}}, {"form": "in place of Ru, 1.0 Å from the plane (the roomiest site)", "such_places_per_nm2": 1.89, "r²SCAN": {"site_without_the_guest": {"neighbours": "9 Ru at a mean 2.66 Å, 4 N at a mean 3.35 Å and 2 Si at a mean 3.29 Å", "Voronoi_volume_A3": 15.1}, "guest_to_neighbours_A": {"Ru": [2.64, 2.69, 2.7, 2.71, 2.72, 2.72, 2.74, 2.75, 2.78], "Si": [2.79, 3.42], "N": [3.0, 3.06, 3.52, 3.54, 3.68]}, "guest_Voronoi_volume_A3": 15.5, "largest_move_of_the_host_A": 0.09, "guest_Bader_charge_e": -0.48, "segregation_energy_eV": -0.43}}, {"form": "in place of Ru, 1.0 Å from the plane", "such_places_per_nm2": 1.89, "r²SCAN": {"site_without_the_guest": {"neighbours": "1 N at a mean 2.49 Å, 9 Ru at a mean 2.68 Å and 1 Si at a mean 2.62 Å", "Voronoi_volume_A3": 14.9}, "guest_to_neighbours_A": {"Si": [2.53], "Ru": [2.63, 2.66, 2.68, 2.69, 2.72, 2.73, 2.76, 2.76, 2.79], "N": [2.77, 3.31]}, "guest_Voronoi_volume_A3": 15.7, "largest_move_of_the_host_A": 0.29, "guest_Bader_charge_e": -0.57, "segregation_energy_eV": -0.26}}, {"form": "in place of Ru, 1.0 Å from the plane", "such_places_per_nm2": 1.89, "r²SCAN": {"site_without_the_guest": {"neighbours": "1 N at a mean 2.15 Å and 9 Ru at a mean 2.68 Å", "Voronoi_volume_A3": 14.2}, "guest_to_neighbours_A": {"N": [2.15], "Ru": [2.66, 2.68, 2.69, 2.71, 2.76, 2.77, 2.77, 2.78, 2.78]}, "guest_Voronoi_volume_A3": 14.9, "largest_move_of_the_host_A": 0.08, "guest_Bader_charge_e": -0.27, "segregation_energy_eV": -0.15}}, {"form": "in place of Ru, 1.0 Å from the plane", "such_places_per_nm2": 0.63, "r²SCAN": {"site_without_the_guest": {"neighbours": "9 Ru at a mean 2.62 Å and 4 N at a mean 3.22 Å", "Voronoi_volume_A3": 15.0}, "guest_to_neighbours_A": {"Ru": [2.63, 2.63, 2.63, 2.64, 2.64, 2.64, 2.73, 2.73, 2.73], "N": [3.17, 3.17, 3.17, 3.2]}, "guest_Voronoi_volume_A3": 15.5, "largest_move_of_the_host_A": 0.03, "guest_Bader_charge_e": -0.42, "segregation_energy_eV": -0.14}}, {"form": "in place of Ru, 0.9 Å from the plane", "such_places_per_nm2": 1.89, "r²SCAN": {"site_without_the_guest": {"neighbours": "2 N at a mean 2.61 Å, 2 Si at a mean 2.66 Å and 9 Ru at a mean 2.70 Å", "Voronoi_volume_A3": 13.4}, "guest_to_neighbours_A": {"Si": [2.44, 2.91], "Ru": [2.63, 2.65, 2.66, 2.7, 2.7, 2.71, 2.76, 2.8, 2.89], "N": [2.64, 2.84]}, "guest_Voronoi_volume_A3": 14.1, "largest_move_of_the_host_A": 0.22, "guest_Bader_charge_e": -0.65, "segregation_energy_eV": -0.03}}, {"form": "in place of Ru, 1.0 Å from the plane (the tightest site)", "such_places_per_nm2": 1.89, "r²SCAN": {"site_without_the_guest": {"neighbours": "1 N at a mean 2.09 Å, 1 Si at a mean 2.44 Å and 9 Ru at a mean 2.68 Å", "Voronoi_volume_A3": 12.8}, "guest_to_neighbours_A": {"N": [2.11], "Si": [2.41], "Ru": [2.6, 2.65, 2.66, 2.7, 2.72, 2.73, 2.78, 2.8, 2.89]}, "guest_Voronoi_volume_A3": 13.4, "largest_move_of_the_host_A": 0.11, "guest_Bader_charge_e": -0.43, "segregation_energy_eV": 0.11}}], "lowest_form": {"segregation_energy_eV": {"r²SCAN": -0.75, "PBEsol": -0.65, "RPBE": -0.66}, "agreement": "The methods agree on the sign. In r²SCAN, PBEsol and RPBE the interface binds the guest. They span 0.10 eV, or 13% of the largest."}, "cohesion": {"method": "The cell is parted between its two materials by 13 Å of vacuum, with a dipole correction, and relaxed. The change in the work of separation is the guest's energy on the faces less that in its lowest form at the interface (Rice and Wang's measure), so a positive one strengthens it and a negative one embrittles it. This is ideal brittle parting, with no plasticity, and it matters only as far as the guest gathers there. r²SCAN relaxed 2 of the potential's forms on the faces. The two materials stay joined at the cell's second interface.", "lab_check": "This sort missed its lab check, of the sign of a guest's effect on adhesion. With the guest in the lowest form that counted on either face, r²SCAN (in some cases r²SCAN+rVV10) had the right sign in 12 of 13 cases where it lowers a measured adhesion, and in 6 of 11 where it raises one (3 of 11 before we found values on oxides' faces unsound, and stopped counting them). With the guest kept on the wire's face those were 9 of 13 and 9 of 11. Most of the measurements are loose, and a bare face can be far more reactive than a real one.", "doubts": ["Some of these results are doubtful; see the notes after them."], "with_the_guest_on_the_face_of_the_wire": {"form": "in place of Ru, 0.2 Å beyond the outermost plane of the face of Ru", "r²SCAN": {"site_without_the_guest": {"neighbours": "9 Ru at a mean 2.66 Å"}, "guest_to_neighbours_A": {"Ru": [2.71, 2.71, 2.71, 2.73, 2.73, 2.73, 2.73, 2.74, 2.74]}, "largest_move_of_the_host_A": 0.04, "guest_Bader_charge_e": -0.6, "change_in_work_function_eV": 0.02, "segregation_energy_eV": -0.76}, "change_in_work_of_separation_eV_per_guest": {"r²SCAN": -0.01, "PBEsol": -0.08, "RPBE": -0.07}, "at_this_coverage": {"r²SCAN": {"J_m2": 0.0, "percent_of_the_clean_work": 0.0}}, "agreement": "In PBEsol and RPBE it lowers the work of separation of the interface. In r²SCAN the value is within 0.05 eV of zero. They span 0.07 eV, or 88% of the largest."}, "with_the_guest_on_the_face_of_the_other_material": {"form": "added, 0.2 Å beyond the outermost plane of the face of Si3N4", "r²SCAN": {"guest_to_neighbours_A": {"N": [2.14, 2.29, 2.56], "Si": [2.42, 2.46]}, "largest_move_of_the_host_A": 0.38, "guest_Bader_charge_e": -0.07, "change_in_work_function_eV": 0.01, "segregation_energy_eV": 0.75}, "change_in_work_of_separation_eV_per_guest": {"r²SCAN": 1.5, "PBEsol": 1.31, "RPBE": 1.44}, "at_this_coverage": {"r²SCAN": {"J_m2": 0.15, "percent_of_the_clean_work": 5.8}}, "agreement": "The methods agree on the sign. In r²SCAN, PBEsol and RPBE it raises the work of this parting, which isn't the easiest. They span 0.19 eV, or 13% of the largest."}, "notes_on_the_results": {"doubts": ["So its faces are metastable, and the value of a guest that disturbs them is unsure by up to about 0.7 eV.", "The bare Si3N4 is rough and soft. "]}}, "structure": {"about": "The lowest form at the interface, relaxed in r²SCAN, in Å, from the guest outwards. The interface is normal to z.", "cell": [[13.522, 0.0, 0.0], [-6.761, 11.71, 0.0], [0.0, 0.0, 24.551]], "atoms": "Pt 0.00 0.00 0.00; Si -0.78 0.10 2.10; Ru -0.06 1.55 -2.09; Ru 1.35 -0.82 -2.08; Ru 1.34 -2.30 0.11; Ru -1.45 -0.83 -2.08; Ru -1.49 2.22 0.00; Ru 1.24 2.37 0.08; Ru 2.69 -0.09 0.10; Ru -1.43 -2.31 0.15; Ru -2.87 -0.10 0.16; N -1.89 -1.25 2.01; N -1.76 1.60 2.14; N 2.30 -0.99 2.01; N 0.17 0.10 3.53; Ru 2.62 1.53 -1.99; Ru -0.06 -3.10 -1.97; N 0.62 3.09 2.02; Ru -2.84 1.50 -2.01; Si 1.90 -0.08 3.42; Si -1.09 3.25 2.10; Ru -0.07 -0.03 -4.13; Si -3.53 1.27 2.11; Si 3.00 -2.56 2.09; Ru 1.24 3.83 -2.07; N 2.63 1.53 3.36; Ru 3.97 -0.80 -2.07; Ru 2.63 -3.16 -2.01; Ru 0.00 4.59 0.10; Ru -1.44 3.88 -2.01; Ru -2.75 -3.13 -1.96; Ru 0.04 -4.63 0.07; Ru -4.16 -0.79 -1.96; Ru 4.02 2.37 0.09; Si -2.40 -2.17 3.41; Ru 4.12 -2.36 0.00; Ru -4.13 -2.37 0.04; Si 1.61 2.97 3.42; Ru -4.26 2.38 0.07; Ru 2.64 -0.01 -4.18; Ru 1.29 2.31 -4.18; Ru 1.29 -2.37 -4.16; Ru -1.44 2.32 -4.15; Ru -1.43 -2.38 -4.13; Ru -2.80 -0.03 -4.13; Si -0.85 0.10 4.93; Ru 5.29 0.01 -0.11; Ru 2.62 4.60 -0.11; Si -1.28 -4.73 2.11; N 0.43 -4.90 2.10; Ru -2.81 -4.60 0.16; N -1.87 -1.34 4.88; N -4.12 0.42 3.51; Ru 2.65 -4.75 0.04; N -1.72 -3.79 3.51; Ru -2.82 4.65 0.04; N -1.88 1.54 4.89; N -4.23 2.84 2.10; N 2.40 -0.95 4.87; N 2.55 -3.45 3.49; Ru -5.55 -0.06 0.14; N -1.64 4.08 3.49; N 4.76 -2.31 2.14; N 0.60 2.97 4.87; N -4.13 -2.38 3.31; Si 4.39 1.69 3.42; Ru 5.31 1.59 -2.07; Ru 3.99 3.86 -2.07; N 4.99 2.49 2.01; Si -1.16 3.16 4.90; Ru -1.42 -5.42 -2.01; Si 5.56 -0.69 2.06; Ru 1.28 -5.48 -2.01; Ru -4.14 3.87 -2.00; Ru -5.53 1.53 -1.97; Si 1.53 -4.89 3.41; N 5.09 0.11 3.52; N 2.63 4.37 3.53; Ru 3.97 2.31 -4.17; Ru 3.99 -2.39 -4.15; Ru -0.08 4.65 -4.16; Ru -0.07 -4.69 -4.12; Si -3.64 1.34 4.92; Si -5.18 -0.98 3.40; Ru -4.15 2.31 -4.13; Ru -4.13 -2.37 -4.18; Si 3.11 -2.57 4.90; N 0.15 0.08 6.36; Si 3.09 5.17 2.06; Ru -0.08 1.55 -6.30; Ru 1.28 -0.82 -6.31; Ru -1.42 -0.81 -6.31; Ru 5.39 -3.19 -2.01; Si 1.91 -0.09 6.31; Ru 5.34 -0.02 -4.14; Ru 2.63 4.66 -4.14; Ru 2.64 -4.71 -4.13; Ru -2.78 4.65 -4.13; Ru -2.77 -4.69 -4.13; Ru -5.48 -0.03 -4.13; Si -1.16 -4.66 4.93; N 0.59 -4.85 4.90; Si -4.79 3.79 3.41; N 2.63 1.53 6.30; Ru 2.63 1.53 -6.31; Ru -0.07 -3.16 -6.29; Ru -2.78 1.54 -6.28; Si -2.38 5.69 3.41; Ru 6.70 -0.82 -2.06; Ru 3.99 -5.50 -2.01; Si -2.37 -2.19 6.32; Si 1.59 2.96 6.31; N -4.34 2.95 4.89; Ru 6.79 -2.38 0.16; Ru -5.45 4.71 0.05; Ru 5.34 -4.85 0.06; Si 5.93 -3.67 2.11; Ru -6.93 2.30 0.11; N 4.88 -2.39 4.89; N 4.89 2.57 4.87; N 4.93 -5.07 2.10; Ru 3.97 -0.82 -6.30; Si 5.60 -0.77 4.92; Ru 2.63 -3.13 -6.30; Ru 1.27 3.87 -6.32; Ru -1.41 3.86 -6.30; Ru -2.77 -3.16 -6.29; Ru -4.13 -0.79 -6.29; N -1.64 -3.79 6.36; N -4.13 5.43 3.33; N -4.14 0.49 6.36; N 7.29 -0.98 2.00; N 2.61 -3.41 6.34; N -1.64 4.01 6.33; Si -0.84 0.10 7.81; Si 3.13 5.25 4.92; Si 4.39 1.72 6.31; N -4.13 -2.37 6.30; N -6.16 -0.94 4.88; N -1.86 -1.34 7.76; Ru -6.83 3.88 -2.01; Si 1.58 -4.85 6.32; N 2.62 4.40 6.36; N 5.12 0.10 6.36; N 2.39 -0.95 7.75; N -1.88 1.53 7.81; Si -5.17 -0.95 6.32; Ru 6.70 -2.38 -4.13; Ru 5.35 -4.72 -4.13; Ru -5.49 4.66 -4.13; N 0.60 2.98 7.75; Ru -6.84 2.32 -4.15; Ru -0.07 -0.01 -8.37; N -6.54 3.95 3.49; Ru 3.99 3.87 -6.30; Ru 5.34 1.54 -6.32; Ru 1.26 -5.50 -6.29; Ru -4.12 3.86 -6.29; Si -1.16 3.14 7.77; Ru -1.42 -5.50 -6.29; Ru -5.48 1.53 -6.29; Si 5.93 -3.81 4.92; N 6.96 -3.76 3.51; N 4.88 -5.22 4.89; Si -3.64 1.34 7.81; Si -7.54 3.89 2.09; Si 3.13 -2.56 7.77; Si -2.37 5.63 6.32; Ru 5.32 -3.15 -6.29; Si -4.84 3.81 6.32; Ru -2.72 -0.01 -8.41; Ru 8.04 -3.18 -1.96; Ru 2.63 -0.07 -8.47; Ru 1.24 2.34 -8.47; Ru -1.41 -2.35 -8.44; Ru 1.27 -2.39 -8.46; Ru -1.40 2.33 -8.49; Ru 6.71 -5.52 -1.97; N 0.60 -4.83 7.76; Si -1.16 -4.66 7.81; Ru 6.68 -0.81 -6.31; Ru 3.99 -5.48 -6.29; N 0.16 0.10 9.25; N -4.13 5.43 6.31; Si 1.91 -0.08 9.18; N -4.37 2.95 7.76; Ru 8.11 -4.77 0.14; N 4.89 -2.37 7.81; N 4.90 2.56 7.75; Ru -8.26 4.77 0.00; Si 5.60 -0.76 7.80; Ru 3.96 -2.35 -8.48; Ru -0.09 -4.70 -8.43; Ru 4.02 2.33 -8.46; Ru -4.13 -2.37 -8.40; Ru -4.12 2.29 -8.43; Ru -0.08 4.67 -8.46; N 2.63 1.53 9.20; Si -2.37 -2.18 9.20; Si 1.59 2.96 9.18; Si -7.59 4.00 4.90; Si 3.13 5.25 7.80; Ru 5.31 -0.04 -8.38; Ru 2.61 -4.69 -8.36; Ru 2.65 4.64 -8.38; N -6.16 -0.93 7.76; Ru -2.75 4.66 -8.36; N -6.60 3.98 6.33; Ru -2.79 -4.77 -8.41; Ru -5.50 -0.03 -8.44; Ru -6.85 3.87 -6.30; N -1.65 -3.79 9.25; N 6.92 -3.82 6.36; N -4.14 0.49 9.25; N 2.63 -3.41 9.20; Si 8.71 -3.98 3.40; N -1.65 4.00 9.20; Ru 8.04 -4.70 -4.13; Ru -8.18 4.67 -4.15; Si 4.39 1.72 9.18; N -8.64 5.29 2.14; N -4.13 -2.37 9.22; Si 1.59 -4.84 9.19; Si 5.93 -3.80 7.81; N 5.11 0.11 9.25; N 2.63 4.39 9.25; N 4.90 -5.24 7.76; Si -5.17 -0.95 9.20; Ru 1.21 -0.87 -10.51; N 9.24 -4.89 2.00; Ru 8.02 -3.16 -6.30; Ru 6.68 -5.49 -6.30; Ru -0.07 1.50 -10.60; Ru -1.43 -0.83 -10.58; Si -0.82 0.12 10.72; N -1.86 -1.28 10.60; Ru 2.63 1.53 -10.43; N 2.44 -0.96 10.58; Ru -2.76 1.53 -10.49; Ru 6.65 -2.34 -8.41; N 0.57 2.94 10.58; Ru -5.49 4.63 -8.36; Si -2.37 5.61 9.19; Ru 5.35 -4.70 -8.43; Ru -0.16 -3.21 -10.56; N -1.89 1.51 10.79; Ru 9.39 -5.47 -2.06; Si -4.86 3.82 9.19; Ru -6.81 2.31 -8.46; Si -1.19 3.12 10.66; Ru -4.05 -0.80 -10.40; Ru -2.80 -3.23 -10.40; Ru 1.26 3.97 -10.51; N -8.63 5.43 4.89; Ru 2.62 -3.17 -10.54; Ru -1.43 3.89 -10.54; Ru 4.01 -0.79 -10.60; Si 3.16 -2.57 10.66; Si -3.66 1.33 10.73; Si 8.68 -3.99 6.32; N 9.16 -4.85 4.88; N -4.13 5.43 9.22; Si -7.60 4.01 7.77; N 0.57 -4.84 10.60; Si -1.16 -4.63 10.73; Ru -4.11 3.83 -10.38; Ru 1.23 -5.49 -10.38; N -4.34 2.93 10.60; Ru 5.42 1.50 -10.51; Ru -1.44 -5.51 -10.49; N 4.88 2.62 10.58; Ru -5.39 1.48 -10.56; Ru 3.95 3.89 -10.60; N -6.61 4.00 9.20; N 4.91 -2.38 10.79; Si 5.58 -0.75 10.72; N 0.22 0.15 12.16; N 6.92 -3.81 9.25; Ru 5.32 -3.13 -10.49; Si 1.99 -0.12 12.01; Si 3.14 5.22 10.72; N 2.63 1.53 11.96; Ru 4.01 -5.46 -10.38; Si 1.52 2.91 12.01; Si -2.30 -2.07 12.06; Ru 6.70 -0.80 -10.58; Ru 9.39 -5.50 -6.31; Ru 8.05 -4.73 -8.44; Ru -8.19 4.62 -8.48; N 2.59 -3.44 11.98; N -1.66 4.05 11.98; N -1.50 -3.65 12.15; N 4.90 -5.21 10.60; N -8.64 5.43 7.81; Si 5.95 -3.81 10.73; N -4.13 -2.37 11.99; N 7.31 -0.95 10.60; Si 4.38 1.80 12.01; N -4.34 0.54 12.15; N 9.15 -4.86 7.76; Si 1.59 -4.81 11.99; Ru -6.82 3.87 -10.54; N 5.03 0.14 12.16; N 2.64 4.31 12.16; Si -5.30 -0.94 12.06; Si 8.68 -3.99 9.20; Si -2.34 5.60 11.99; Ru 7.99 -3.09 -10.40; Si -4.88 3.80 11.99; Ru 6.68 -5.39 -10.56; Si -7.60 4.04 10.66; N -4.13 5.43 12.00; N -6.56 3.98 11.98; N 6.97 -4.01 12.15; N 9.20 -4.89 10.60; N -8.65 5.46 10.79; Ru 9.38 -5.49 -10.58; Si 8.74 -4.10 12.06"}, "run_times": ["relaxations with the learned potential PET-MAD, which propose the guest's sites, 3 runs (96 to 318 atoms): 154 to 765 s each on 16 vCPUs (AMD EPYC).", "r²SCAN relaxation, 4 runs (96 to 97 atoms): 98 to 695 s each on 8 vCPUs (AMD EPYC).", "r²SCAN single point, with a search for lower electronic states, in the DFT code (96 atoms): 32 s on one H200.", "r²SCAN single point, with a search for lower electronic states, in the DFT code (96 atoms): 1,720 s on 16 vCPUs (Intel Xeon).", "PBEsol stresses of the perfect crystal, for its lattice, in the DFT code (2 atoms): 13 s on 16 vCPUs (AMD EPYC).", "PBEsol single point, with a search for lower electronic states, in the DFT code, 2 runs (96 atoms): 429 to 504 s each on 8 vCPUs (AMD EPYC).", "RPBE stresses of the perfect crystal, for its lattice, in the DFT code (2 atoms): 13 s on 16 vCPUs (AMD EPYC).", "RPBE single point, with a search for lower electronic states, in the DFT code, 2 runs (96 atoms): 429 to 504 s each on 8 vCPUs (AMD EPYC).", "r²SCAN relaxation, 9 runs (318 atoms): 352 to 1,334 s each on 16 vCPUs (AMD EPYC, Intel Xeon, Intel Xeon Platinum 8259CL).", "r²SCAN single point, with a search for lower electronic states, in the DFT code, in which at least one calculation stopped for want of memory: 445 s on 32 vCPUs (Intel Xeon).", "r²SCAN single point, with a search for lower electronic states, in the DFT code, 11 runs (318 to 319 atoms): 113 to 209 s each on one H100.", "PBEsol single point, with a search for lower electronic states, in the DFT code, 5 runs (318 to 319 atoms): 54 to 84 s each on one H100.", "RPBE single point, with a search for lower electronic states, in the DFT code, 5 runs (318 to 319 atoms): 57 to 98 s each on one H100.", "r²SCAN relaxation, 4 runs (318 to 319 atoms): 22 to 35 s each on one H100."]}